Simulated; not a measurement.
{"formula": "ZnSe", "space_group": "F-43m", "property": "relaxed structure and ground state", "method": {"name": "LDA", "program": "dft", "in_general": "The crystal is relaxed with density functional theory in a plane-wave PAW code, using LDA, the local density approximation, with spin. DFT starts from a learned potential's guess (PET-MAD or PET-OMat) where that lies near the starting structure, and from the starting structure too where the guess goes far. A few collinear magnetic orders are tried wherever a moment survives, and the relaxation keeps the starting symmetry unless such an order lowers it. All this is at 0 K, for perfectly ordered crystals, without zero-point energy, spin–orbit coupling, a Hubbard U or long-range dispersion forces.", "caveats": ["Its PAW files were made for PBE, and in tests two programs' LDA formation energies typically differed by 0.01 eV per atom, and by 0.02 in oxides."]}, "values": {"volume_Å3_per_atom": 21.58, "density_g_per_cm3": 5.55, "formation_energy_eV_per_atom": -0.668, "band_gap_eV": 1.25, "least_direct_gap_eV": 1.25, "magnetic_order": "none"}, "structure": {"cell": {"a": 5.568}, "sites": [["Zn", "4a", 0, 0, 0], ["Se", "4c", 0.25, 0.25, 0.25]], "relaxed_in": "LDA", "starting_structure": "a measured one from the Crystallography Open Database", "before_relaxation": {"space_group": "F-43m", "cell": {"a": 5.668}, "sites": [["Zn", "4a", 0, 0, 0], ["Se", "4c", 0.25, 0.25, 0.25]]}}, "measured": ["Measured at an unlisted temperature: a = 5.668 Å (Wyckoff, Crystal Structures, volume 1, 1963; COD 9008857). The relaxed volume is 5.2% smaller."], "notes_on_the_results": {"notes": ["Relaxed ZnSe: space group F-43m, 2 atoms in the primitive cell, 21.58 Å³ per atom, 5.55 g/cm³", "Neighbours: Zn has 4 Se at 2.41 Å [ZnSe₄ tetrahedron]. Se has 4 Zn at 2.41 Å. The shortest Zn–Zn distance is 3.94 Å.", "Formation energy: −0.668 eV per atom, from hcp Zn (space group P6_3/mmc) and trigonal Se (space group P3_121).", "Magnetism: no moments survive from a start with parallel spins.", "Band gap (LDA): 1.25 eV, direct, at Γ."]}, "run_times": {"this_calculation": ["LDA single point, 2 runs (2 atoms): 1 s (6×6×6 k-mesh, spin-polarised) and 1 s (1,024 k-points) on 4 vCPUs (Intel Xeon).", "LDA relaxation (2 atoms, 6×6×6 k-mesh, 4 steps): 4 s on 4 vCPUs (Intel Xeon).", "LDA single point with band energies, 2 runs (2 atoms, 6×6×6 k-mesh): 1 s (bands at 68 k-points) and 1 s (bands at 2 k-points) on 4 vCPUs (Intel Xeon).", "Together these used 32 vCPU-seconds."]}}